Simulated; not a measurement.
{"formula": "Mg5Pt6Sn", "space_group": "Cmmm", "property": "plasma frequency and Fermi velocity", "method": {"name": "r²SCAN", "program": "The DFT code and BoltzTraP2 26.3.1", "known_error": "In our tests on 28 metals, its plasma frequencies missed the measured ones by 13% in the median and were mostly too high, most of all in the magnets Fe and FeSn, at 1.7 and 2.6 times the measured."}, "notes": ["BoltzTraP2 interpolated the bands from 1254 irreducible k-points. The sums over the Fermi surface are at 300 K, without spin–orbit coupling. The plasma frequency is Drude's, unscreened. All electrons are taken to have one mean free path λ, which isn't calculated. Correlations that make electrons heavier are left out."], "structure": {"cell": {"a": 4.186, "b": 12.546, "c": 7.25}, "sites": [["Mg", "2a", 0, 0, 0], ["Mg", "4i", 0, 0.3332, 0], ["Mg", "4j", 0, 0.3303, 0.5], ["Pt", "4l", 0, 0.5, 0.2483], ["Pt", "8n", 0, 0.1675, 0.2491], ["Sn", "2d", 0, 0, 0.5]], "relaxed_in": "r²SCAN", "starting_structure": "a calculated one from the Alexandria database"}, "values": {"plasma_frequency_eV": 6.22, "rms_fermi_velocity_1e5_m_per_s": 10.6, "resistivity_times_mean_free_path_1e-16_ohm_m2": 14.3, "lowest_plasma_frequency_eV": 5.01, "highest_plasma_frequency_eV": 7.79, "resistivity_times_mean_free_path_along_best_axis_1e-16_ohm_m2": 8.99, "resistivity_times_mean_free_path_along_worst_axis_1e-16_ohm_m2": 22.6}, "ground_state": {"method": "r²SCAN", "program": "dft", "energy_above_hull_meV_per_atom": 23, "magnetic_order": "none"}, "notes_on_the_results": {"notes": ["The plasma frequency is 7.79 eV along c, 5.49 along a and 5.01 along b, with a root mean square of 6.22. On their own k-mesh, these sums have 0.21 states per eV and atom at the Fermi level.", "The resistivity times λ is 8.99 × 10⁻¹⁶ Ω m² along c, 18.4 along a and 22.6 along b, with a harmonic mean of 14.3."]}, "run_times": {"this_property": ["r²SCAN single point with band energies, 8 runs (12 atoms, 240 k-points): from 11 s (bands at 83 k-points) to 35 s (bands at 320 k-points) on 16 vCPUs, summing to 2.7 min.", "BoltzTraP2, band interpolation and Boltzmann transport, 4 runs (12 atoms, 7 bands): from 14 s (192 irreducible k-points) to 21 s (1,254 irreducible k-points) on 4 vCPUs (AMD EPYC), summing to 70 s.", "Together these used 47 vCPU-minutes."]}}